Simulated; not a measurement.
{"formula": "SmPtSi", "space_group": "I4_1md", "property": "Bader charges", "method": {"name": "r²SCAN, with Bader's analysis of the density", "program": "our DFT code", "known_error": "In our tests on ten compounds of lanthanides with 4f in the core, our DFT code's charge on the lanthanide was 0.03 to 0.08 e higher than VASP's, and no other element's differed by more."}, "notes": ["A Bader charge is not an oxidation state: in a salt it's usually smaller, and in an alloy it also counts how the atoms share the space.", "Our own script averages the atoms' charges, and gives any maximum of the density on a bond between two like atoms of a non-metal or metalloid to those atoms.", "Electrons between the atoms, as in an electride, count as an atom's unless the density has a maximum there.", "The values leave out spin–orbit coupling.", "The remaining notes are on the crystal's structure and ground state.", "Sm is calculated as trivalent, with its 4f electrons held in the core, so their moment and levels are left out. Its PAW file is pslibrary's, regenerated with an added f projector that was set by agreement with VASP.", "The ground state's values with spin–orbit coupling are our DFT code's without it, plus the changes that VASP finds in r²SCAN, since our DFT code can't add it with our PAW files that hold 4f electrons in the core."], "values": {"mean_charges_e": {"Sm": 1.71, "Pt": -1.96, "Si": 0.26}, "mean_basin_volumes_Å3": {"Sm": 18.1, "Pt": 27.3, "Si": 16.8}}, "structure": {"cell": {"a": 4.168, "c": 14.339}, "sites": [["Sm", "4a", 0, 0, 0], ["Pt", "4a", 0, 0, 0.4124], ["Si", "4a", 0, 0, 0.5803]], "relaxed_in": "r²SCAN", "starting_structure": "a calculated one from the Materials Project"}, "ground_state": {"method": "r²SCAN", "program": "our DFT code", "energy_above_hull_meV_per_atom": 0, "magnetic_order_without_4f_moments": "none"}, "run_times": {"this_property": ["Our DFT code, r²SCAN single point with Bader charges (6 atoms, 800 k-points): 22 s on 4 vCPUs (AMD EPYC)."]}}